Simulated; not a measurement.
{"formula": "KBe2(BO3)F2", "space_group": "R-3c", "property": "Seebeck coefficient against doping and temperature", "of": {"carriers": "holes"}, "method": {"name": "Boltzmann equation at a constant relaxation time, on r²SCAN's bands with spin–orbit coupling", "program": "The DFT code and BoltzTraP2 26.3.1", "known_error": "In our only tests with gaps over 1 eV in r²SCAN, on three oxides and TiCoSb, whose gaps reach 2.2 eV, it fell short of all 14 measured coefficients, typically by a third. Our checks add no k-points between the lines that a note describes, so a value can occasionally be off by several times what they show, above all where many bands cross near an edge, as in a supercell."}, "notes": ["Each mass is that of one parabolic band with as many holes and the same conductivity or Seebeck coefficient.", "While one sign of carrier conducts, the coefficient depends on how the relaxation time changes with energy, and not on its length. The second set of values has scattering in proportion to the density of states, which in doped crystals missed measurements by more, nearly always falling short, and sometimes had the wrong sign.", "Doping only moves the Fermi level in the static crystal's bands, which is crude at 10²¹ per cm³. Phonon drag and polarons are left out, and whether the crystal can be so doped or so heated isn't calculated.", "The remaining notes are on the crystal's structure and ground state.", "The gap in r²SCAN is typically 20 to 30% too narrow, by our tests."], "caution": "Some of these results are doubtful; see the notes after them.", "values": {"net_doping_per_cm3": [1e+18, 1e+19, 1e+20, 1e+21], "seebeck_coefficient_microvolt_per_K": {"300 K": [718, 520, 323, 136], "600 K": [791, 593, 394, 200], "900 K": [836, 638, 440, 244]}, "seebeck_coefficient_with_scattering_by_density_of_states_microvolt_per_K": {"300 K": [662, 464, 272, 105], "600 K": [747, 549, 351, 158], "900 K": [795, 596, 398, 202]}, "seebeck_coefficient_by_axis_microvolt_per_K": {"a": {"300 K": [719, 521, 324, 136], "600 K": [791, 593, 395, 200], "900 K": [836, 637, 439, 243]}, "c": {"300 K": [null, null, null, null], "600 K": [null, null, null, null], "900 K": [null, null, null, null]}}, "conductivity_over_relaxation_time_1e18_per_ohm_m_s": {"300 K": [0.0084, 0.084, 0.83, 7.6], "600 K": [0.0063, 0.063, 0.62, 5.7], "900 K": [0.0046, 0.046, 0.46, 4.3]}, "conductivity_over_relaxation_time_by_axis_1e18_per_ohm_m_s": {"a": {"300 K": [0.012, 0.12, 1.2, 11], "600 K": [0.0092, 0.092, 0.92, 8.5], "900 K": [0.0068, 0.068, 0.68, 6.3]}, "c": {"300 K": [null, null, null, null], "600 K": [null, null, null, null], "900 K": [null, null, null, null]}}, "fermi_level_below_the_valence_band_top_eV": {"300 K": [-0.15, -0.09, -0.03, 0.05], "600 K": [-0.36, -0.24, -0.12, 0.01], "900 K": [-0.6, -0.42, -0.24, -0.06]}, "conductivity_mass_in_electron_masses": {"300 K": [3.4, 3.4, 3.4, 3.7], "600 K": [4.5, 4.5, 4.5, 4.9], "900 K": [6.1, 6.1, 6.1, 6.6]}, "seebeck_mass_in_electron_masses": {"300 K": [5.7, 5.7, 5.7, 5.3], "600 K": [5.0, 5.0, 5.0, 4.8], "900 K": [4.7, 4.7, 4.7, 4.6]}, "highest_power_factor_over_relaxation_time_1e10_W_per_m_K2_s": {"300 K": 15, "600 K": 23, "900 K": 26}, "doping_at_that_power_factor_per_cm3": {"300 K": 7e+20, "600 K": 1e+21, "900 K": 1e+21}, "seebeck_coefficient_at_that_power_factor_microvolt_per_K": {"300 K": 168, "600 K": 200, "900 K": 244}, "gap_of_these_bands_eV": 6.93}, "structure": {"cell": {"a": 4.425, "c": 37.071}, "sites": [["K", "6b", 0, 0, 0], ["Be", "12c", 0, 0, 0.0988], ["B", "6a", 0, 0, 0.25], ["O", "18e", 0.3094, 0, 0.25], ["F", "12c", 0, 0, 0.1398]], "relaxed_in": "r²SCAN", "starting_structure": "a measured one from the Crystallography Open Database"}, "ground_state": {"method": "r²SCAN", "program": "dft", "energy_above_hull_meV_per_atom": 0, "magnetic_order": "none"}, "notes_on_the_results": {"notes": ["The bands have a gap of 6.93 eV, against a gap of 6.94 eV without spin–orbit coupling.", "The sums count the calculated bands' states within 1.2 eV of the band edges, with BoltzTraP2's limit on the Fermi function's argument (fd._FD_XMAX) set to 60. For the second set, our script finds the mean squared velocity at each energy in bins of 0.005 meV, on up to eight randomly shifted k-meshes.", "BoltzTraP2 interpolated the bands from 556 k-points that symmetry leaves distinct, and misses further points near the edges by about 1 meV. The crystal's lattice planes lie up to 12.4 Å apart, so each k-point near a band edge was put on a line of 16 across the zone, at right angles to those planes. As a check, the sums were repeated with lines of half as many, and with a Fourier series that is smoother from one line to the next, each time with other random shifts. That changes the given tables of Seebeck coefficients and conductivities by 5% or less, with a coefficient's size taken as at least 86 μV/K and at most 500. Any that it changes by over 5%, or doesn't give, is null, as is an axis's coefficient wherever its conductivity is. So is any mass or power factor that rests on one, or itself changes by over 10%, or whose best doping isn't settled.", "The values without an axis are for grains of all orientations side by side. It can conduct under 5% as well along c as it does at best, so the coefficient there is of little use.", "The highest power factor is sought among the dopings of 10¹⁷ to 10²¹ per cm³ that give the coefficient the carriers' own sign, and leave the Fermi level within 0.5 eV of the gap. At 600 and 900 K it is still rising at one of those limits."]}, "run_times": {"this_property": ["r²SCAN+SOC single point with band energies, 3 runs (18 atoms, 50 k-points): from 13 s (bands at 24 k-points) to 16 s (bands at 29 k-points) on 16 vCPUs (Intel Xeon), summing to 43 s.", "r²SCAN+SOC single point with band energies, 2 runs (18 atoms, 50 k-points): 26 s (bands at 246 k-points) and 44 s (bands at 245 k-points) on 16 vCPUs (AMD EPYC).", "BoltzTraP2, band interpolation and Boltzmann transport, 3 runs (18 atoms, 11 bands): from 45 s to 52 s (both of those: 556 irreducible k-points) on 4 vCPUs (AMD EPYC), summing to 2.4 min.", "Together these used 40 vCPU-minutes."]}}